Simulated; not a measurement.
{"formula": "Cu3ScS3", "space_group": "R-3", "property": "Seebeck coefficient against doping and temperature", "of": {"carriers": "holes"}, "method": {"name": "Boltzmann equation at a constant relaxation time, on HSE06's bands with spin–orbit coupling, as our own script fitted them to its levels and r²SCAN's", "program": "The DFT code and BoltzTraP2 26.3.1", "known_error": "In our only tests with gaps over 1 eV in r²SCAN, on three oxides and TiCoSb, whose gaps reach 2.2 eV, it fell short of all 14 measured coefficients, typically by a third."}, "notes": ["BoltzTraP2 interpolated the bands from 271 k-points that symmetry leaves distinct, and misses further points near the edges by about 3 meV.", "Each mass is that of one parabolic band with as many holes and the same conductivity or Seebeck coefficient.", "The values without an axis are for grains of all orientations side by side.", "While one sign of carrier conducts, the coefficient depends on how the relaxation time changes with energy, and not on its length. The second set of values has scattering in proportion to the density of states, which in doped crystals missed measurements by more, nearly always falling short, and sometimes had the wrong sign.", "The highest power factor is sought among the dopings of 10¹⁷ to 10²¹ per cm³ that give the coefficient the carriers' own sign, and leave the Fermi level within 0.5 eV of the gap.", "Doping only moves the Fermi level in the static crystal's bands, which is crude at 10²¹ per cm³. Phonon drag and polarons are left out, and whether the crystal can be so doped or so heated isn't calculated.", "The remaining notes are on the crystal's structure and ground state.", "r²SCAN puts Cu's and Ag's filled d levels too high, so such a compound's gap is typically 0.6 to 1.1 eV too narrow, and can close."], "structure": {"cell": {"a": 6.534, "c": 18.449}, "sites": [["Cu", "18f", 0.0001, 0.335, 0.1239], ["Sc", "6c", 0, 0, 0.3337], ["S", "18f", 0.0014, 0.3388, 0.9204]], "relaxed_in": "r²SCAN", "starting_structure": "a calculated one from the Materials Project"}, "values": {"net_doping_per_cm3": [1e+18, 1e+19, 1e+20, 1e+21], "seebeck_coefficient_microvolt_per_K": {"300 K": [521, 328, 174, 59], "600 K": [661, 463, 275, 106], "900 K": [719, 521, 326, 142]}, "seebeck_coefficient_with_scattering_by_density_of_states_microvolt_per_K": {"300 K": [429, 236, 77, 44], "600 K": [562, 366, 189, 71], "900 K": [638, 441, 252, 94]}, "seebeck_coefficient_by_axis_microvolt_per_K": {"a": {"300 K": [507, 313, 156, 62], "600 K": [649, 452, 266, 111], "900 K": [717, 519, 325, 148]}, "c": {"300 K": [573, 381, 222, 53], "600 K": [687, 489, 293, 97], "900 K": [724, 526, 327, 131]}}, "conductivity_over_relaxation_time_1e18_per_ohm_m_s": {"300 K": [0.043, 0.42, 3.7, 36], "600 K": [0.037, 0.36, 3.6, 35], "900 K": [0.035, 0.35, 3.4, 33]}, "conductivity_over_relaxation_time_by_axis_1e18_per_ohm_m_s": {"a": {"300 K": [0.05, 0.49, 4.0, 34], "600 K": [0.038, 0.38, 3.6, 34], "900 K": [0.035, 0.35, 3.4, 33]}, "c": {"300 K": [0.028, 0.28, 3.0, 40], "600 K": [0.034, 0.34, 3.5, 37], "900 K": [0.034, 0.34, 3.4, 33]}}, "fermi_level_below_the_valence_band_top_eV": {"300 K": [-0.09, -0.03, 0.05, 0.2], "600 K": [-0.25, -0.13, 0.0, 0.19], "900 K": [-0.43, -0.25, -0.07, 0.17]}, "conductivity_mass_in_electron_masses": {"300 K": [0.66, 0.67, 0.76, 0.78], "600 K": [0.77, 0.77, 0.79, 0.81], "900 K": [0.82, 0.82, 0.82, 0.86]}, "seebeck_mass_in_electron_masses": {"300 K": [1.2, 1.3, 1.6, 2.0], "600 K": [1.8, 1.8, 1.9, 1.9], "900 K": [1.9, 1.9, 1.9, 1.9]}, "highest_power_factor_over_relaxation_time_1e10_W_per_m_K2_s": {"300 K": 18, "600 K": 43, "900 K": 67}, "doping_at_that_power_factor_per_cm3": {"300 K": 5e+20, "600 K": 6e+20, "900 K": 8e+20}, "seebeck_coefficient_at_that_power_factor_microvolt_per_K": {"300 K": 107, "600 K": 148, "900 K": 159}, "gap_of_these_bands_eV": 1.95}, "ground_state": {"method": "r²SCAN", "program": "dft", "energy_above_hull_meV_per_atom": 10, "magnetic_order": "none"}, "notes_on_the_results": {"notes": ["The bands are r²SCAN's, corrected by a fit to HSE06's own levels at 34 k-points. Near the edges the fit misses a point that is left out of it by about 7 meV, on average.", "The bands have a gap of 1.95 eV, against a gap of 1.19 eV in r²SCAN with spin–orbit coupling.", "Within 0.3 eV of their top, the valence bands have maxima at Γ (one valley, shared by 2 bands) and at a point near k = (0.08, −0.03, 0.03) (one valley, 0.13 eV lower). Here k is in the reciprocal axes of the conventional cell. Valleys with a barrier of under 15 meV between them count as one."]}, "run_times": {"this_property": ["r²SCAN+SOC single point with band energies, 8 runs (14 atoms, 50 k-points): from 13 s (bands at 4 k-points) to 35 s (bands at 58 k-points) on 16 vCPUs (AMD EPYC), summing to 3.2 min.", "Gaussian-process model of a hybrid's correction to the bands, 3 runs: 2 s each on 4 vCPUs (AMD EPYC), summing to 6 s.", "HSE06+SOC single point with band energies, 3 runs (14 atoms, 16 k-points, light settings): from 2.6 min to 2.8 min (both of those: bands at 9 k-points) on 16 vCPUs (AMD EPYC), summing to 8.0 min.", "BoltzTraP2, band interpolation and Boltzmann transport (14 atoms, 13 bands, 271 irreducible k-points): 8 s on 4 vCPUs (AMD EPYC).", "BoltzTraP2, band interpolation and search for valleys (14 atoms, 13 bands, 271 irreducible k-points): 4 s on 4 vCPUs (AMD EPYC).", "Together these used 3.0 vCPU-hours."]}}